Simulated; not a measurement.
{"material": "amorphous Ge₂₅Sb₂₁Se₅₄", "family": "infrared chalcogenide glasses", "design": {"base": "Se", "second": "Sb", "second_percent": 21, "third": "Ge", "third_percent": 25, "fourth": null, "fourth_percent": 0}, "nominal_atomic_percent": {"Ge": 25.0, "Sb": 21.0, "Se": 54.0}, "method": "One cell of this glass, which learned potentials quenched from the melt and DFT then relaxed. One cell's values scatter about the glass's. The melts were cooled under a load, which was chosen to bring six trial glasses near their measured densities. So fast a quench leaves more disorder than a real glass has, and the composition may really crystallise or unmix. VASP then calculated the cells in r²SCAN+rVV10 at one k-point, without spin. A cell counts as relaxed if no force is over 0.15 eV/Å. A learned potential proposes how the ions follow a strain or a field, and directions in which it slides are pinned. That can leave one cell's modulus a fifth too high. The moduli are Voigt's averages, an upper bound. Neighbours are counted within 0.4 Å of the sum of their covalent radii but not across four-membered rings, and their means are over the atoms. The mean bond length averages each kind of bond's median. The formation energy is from the elements' crystals and molecules, whose runs had their own cutoff and k-meshes, with no correction. The electrons' responses are plain r²SCAN's. The spectrum is of independent electrons on a finer mesh, with the empty bands raised by HSE06's shift. Tauc's line is fitted where α is 100,000 to 400,000 per cm. The index is at 1550 nm, from that spectrum alone. The index leaves out the defects' absorption, below the Tauc gap or under 0.25 eV in r²SCAN. A nearly gapless cell's index can be a fifth from the others'.", "check_against_measurements": {"summary": "Against measurements on chalcogenide films and glasses, this method's mean error, and its root-mean-square error in a change, were: density 3% low and 4% (32 cases, and 1 with no value); Young's modulus 14% low and 20% (32 cases); index 7% high and 11% (18 cases); dielectric constant κ 4% high and 24% (8 cases, and 2 with no value); Tauc gap 22% low and 29% (27 cases). Over amorphous materials of all sorts, they were 1% high and 2% for 50 bond lengths, and 1% high and 13% for 53 coordination numbers. Between like materials the Tauc gap did no better than predicting no change. There were too few cases to judge dielectric constant κ. No formation energy or thermal conductivity was compared.", "properties": {"density": {"bar": "met", "least_change_taken_as_resolved": "10%"}, "Young's modulus": {"bar": "missed, with an error in a change of 20%, against a bar of 13% and 44% for predicting no change", "least_change_taken_as_resolved": "22%"}, "refractive index": {"bar": "missed, with an error in a change of 11%, against a bar of 3.5% and 22% for predicting no change", "least_change_taken_as_resolved": "13%"}, "mean bond length": {"bar": "missed, with an error in a change of 2.7% among films, against a bar of 2% and 22% for predicting no change", "least_change_taken_as_resolved": "4%"}, "mean coordination number": {"bar": "missed, with an error in a change of 13% (15% among films), against a bar of 10% and 69% for predicting no change", "least_change_taken_as_resolved": "17%"}}, "failed": {"Tauc gap, between like materials": "an error in a change of 29%, against a bar of 9% and 24% for predicting no change"}}, "atoms_in_the_cell": {"Ge": 24, "Sb": 20, "Se": 52}, "density_g_per_cm3": 4.964, "youngs_modulus_gpa": 23.276, "mean_coordination": 2.812, "mean_bond_length_angstrom": 2.561, "formation_energy_ev_per_atom": -0.148, "bulk_modulus_gpa": 19.988, "shear_modulus_gpa": 8.912, "failures": [], "structure_from_the_learned_potential": {"cubic_cell_side_angstrom": 13.996, "positions_angstrom": {"Ge": [[9.888, 2.686, 10.427], [0.928, 10.031, 4.823], [3.328, 6.043, 10.886], [8.733, 10.097, 3.316], [1.455, 13.639, 0.346], [3.358, 3.275, 8.8], [5.315, 10.698, 3.994], [5.284, 4.006, 5.395], [10.438, 7.704, 9.322], [13.791, 3.816, 0.45], [1.793, 2.801, 6.791], [1.282, 6.376, 4.752], [0.591, 13.619, 8.517], [12.159, 8.637, 6.025], [6.588, 0.452, 6.26], [9.112, 12.583, 3.59], [9.315, 3.523, 7.037], [3.26, 6.098, 13.392], [7.624, 0.846, 12.462], [9.394, 6.772, 12.419], [3.294, 2.806, 1.26], [13.336, 0.662, 11.152], [9.349, 7.072, 1.413], [2.466, 4.308, 3.204]], "Sb": [[2.038, 9.433, 13.015], [6.503, 4.6, 1.767], [10.392, 12.626, 5.993], [8.409, 11.08, 9.927], [8.637, 0.896, 2.21], [5.541, 9.077, 11.108], [10.418, 13.047, 13.549], [12.39, 4.434, 4.391], [6.477, 5.66, 8.473], [12.886, 7.876, 12.199], [5.9, 12.97, 9.853], [8.061, 6.965, 5.362], [0.066, 9.211, 9.113], [2.134, 8.871, 2.748], [2.573, 11.912, 5.756], [10.729, 1.916, 0.254], [11.62, 1.252, 5.392], [12.459, 0.582, 2.588], [6.15, 1.997, 3.134], [3.651, 11.828, 13.64]], "Se": [[1.704, 4.584, 10.073], [0.814, 13.449, 2.655], [7.294, 3.154, 8.261], [12.188, 2.671, 11.675], [13.157, 6.721, 3.484], [12.761, 6.753, 9.783], [6.387, 12.794, 4.235], [12.649, 10.538, 4.511], [5.591, 5.203, 10.841], [7.537, 7.23, 13.816], [5.452, 0.91, 11.554], [8.444, 13.423, 7.508], [3.419, 11.23, 2.575], [9.957, 5.872, 6.815], [9.184, 5.67, 10.404], [10.471, 8.861, 11.899], [1.624, 2.09, 13.653], [0.875, 8.272, 6.481], [4.072, 11.343, 10.84], [11.202, 12.248, 2.037], [4.787, 5.662, 3.47], [10.347, 9.153, 1.82], [3.292, 8.111, 9.803], [9.231, 2.449, 4.882], [13.393, 13.215, 13.073], [1.356, 5.792, 0.799], [9.256, 0.127, 10.917], [9.224, 9.297, 5.568], [0.182, 4.662, 6.389], [7.749, 13.227, 0.327], [13.543, 10.308, 11.552], [0.589, 0.689, 6.376], [12.394, 13.344, 9.404], [8.336, 2.921, 13.303], [4.116, 5.309, 7.248], [0.039, 3.01, 2.881], [4.685, 13.832, 7.788], [0.384, 9.649, 1.04], [4.211, 8.112, 0.173], [1.573, 0.89, 10.277], [4.635, 0.853, 1.351], [4.254, 9.849, 5.912], [9.108, 5.654, 3.307], [3.283, 2.478, 4.894], [7.579, 10.744, 12.272], [4.707, 4.118, 13.757], [11.878, 10.106, 8.14], [10.824, 5.745, 0.059], [6.611, 9.1, 2.785], [6.794, 9.367, 8.823], [11.117, 2.639, 8.224], [1.743, 11.565, 8.261]]}}, "structure_relaxed_by_dft": {"cubic_cell_side_angstrom": 14.046, "positions_angstrom": {"Ge": [[9.727, 2.825, 10.287], [0.982, 10.149, 4.724], [3.397, 5.854, 10.989], [8.808, 10.114, 3.553], [1.503, 13.771, 0.323], [3.149, 3.16, 8.938], [5.348, 10.705, 4.268], [5.142, 3.685, 5.448], [10.257, 7.838, 9.627], [13.929, 4.111, 0.267], [1.627, 2.694, 6.808], [1.368, 6.355, 4.856], [0.421, 13.59, 8.585], [12.229, 8.715, 5.884], [6.745, 0.49, 6.299], [9.134, 12.599, 3.512], [9.41, 3.919, 6.886], [3.447, 6.157, 13.48], [7.493, 0.765, 12.413], [9.408, 7.188, 13.001], [3.255, 2.791, 1.219], [13.242, 0.614, 11.259], [9.322, 7.032, 1.966], [2.451, 4.3, 3.177]], "Sb": [[2.222, 9.456, 12.75], [6.571, 4.463, 1.964], [10.521, 12.769, 5.862], [9.128, 10.4, 9.362], [8.613, 0.876, 2.223], [6.006, 8.913, 10.874], [10.323, 13.151, 13.421], [12.424, 4.568, 4.232], [6.154, 5.525, 8.551], [13.011, 8.009, 12.555], [6.18, 12.951, 9.713], [8.07, 7.434, 6.023], [0.095, 9.078, 9.23], [2.347, 9.068, 2.624], [2.586, 12.011, 5.849], [10.557, 2.002, 0.072], [11.588, 1.306, 5.107], [12.452, 0.57, 2.378], [6.024, 1.74, 3.058], [3.596, 11.955, 12.779]], "Se": [[1.554, 4.664, 10.128], [0.718, 13.592, 2.707], [7.422, 3.239, 8.234], [12.032, 2.619, 11.747], [13.392, 6.818, 3.431], [12.547, 6.903, 10.133], [6.508, 12.754, 4.355], [12.764, 10.709, 4.426], [5.36, 4.464, 10.756], [7.56, 7.571, 0.39], [5.32, 0.622, 11.506], [8.626, 13.444, 7.473], [3.728, 11.314, 2.638], [10.025, 6.452, 7.541], [8.864, 6.273, 10.921], [10.695, 9.154, 12.635], [1.582, 2.302, 13.596], [0.891, 8.343, 6.381], [4.375, 11.025, 10.429], [11.137, 12.276, 1.823], [4.81, 5.529, 3.616], [10.538, 8.989, 2.373], [3.762, 7.724, 9.626], [9.248, 2.282, 4.405], [13.377, 13.284, 13.182], [1.566, 5.967, 0.87], [9.098, 0.311, 10.737], [9.392, 9.678, 5.879], [0.041, 4.647, 6.331], [7.698, 13.096, 0.054], [13.607, 10.344, 11.543], [0.418, 0.567, 6.432], [12.292, 13.318, 9.517], [8.151, 2.862, 13.322], [3.912, 5.052, 7.198], [13.963, 3.132, 2.669], [4.81, 13.97, 7.781], [0.755, 10.036, 0.839], [4.376, 8.27, 13.977], [1.387, 0.899, 10.29], [4.536, 0.772, 1.175], [4.204, 9.944, 6.179], [8.911, 5.792, 3.945], [3.058, 2.312, 4.857], [8.051, 10.692, 11.646], [4.868, 4.153, 13.961], [12.17, 10.129, 8.036], [10.683, 5.745, 0.43], [6.714, 8.921, 3.401], [6.963, 9.272, 8.417], [11.045, 2.706, 8.196], [1.719, 11.609, 8.353]]}}, "run_times": ["melt and quench on a learned NEP in LAMMPS, and an anneal on PET-MAD-S 1.6, 6 runs (96 to 104 atoms): 1,129 to 1,250 s each on 4 vCPUs (AMD EPYC).", "r²SCAN+rVV10 relaxation in VASP, 6 runs (96 to 104 atoms): 966 to 2,566 s each on 16 vCPUs (AMD EPYC, Intel Xeon).", "r²SCAN response to a field in VASP, 4 runs (96 to 104 atoms): 1,918 to 2,764 s each on 16 vCPUs (AMD EPYC, Intel Xeon).", "r²SCAN+rVV10 force constants in VASP, 4 runs (96 to 104 atoms): 573 to 796 s each on 16 vCPUs (AMD EPYC).", "r²SCAN+rVV10 elastic constants in VASP, 6 runs (96 to 104 atoms): 739 to 1,264 s each on 16 vCPUs (AMD EPYC, Intel Xeon).", "HSE06 levels in VASP, 4 runs (96 to 104 atoms): 164 to 186 s each on 16 vCPUs (AMD EPYC).", "r²SCAN optical spectrum in VASP, 4 runs (96 to 104 atoms): 365 to 887 s each on 16 vCPUs (AMD EPYC, Intel Xeon)."]}